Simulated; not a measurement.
{"molecule": "CaS", "what": "The cross section and rate for the ionisation of calcium monosulfide by electrons, with its polarisability, in the gas", "formula": "CaS", "about": "Each species is calculated as one molecule in vacuum, in its lowest form found. Molecules are chosen to fill series, and some have never been made.", "series": ["The ions of MS, in the gas"], "method": {"structure": "The lowest form found of the neutral, a singlet, from starts that the learned potential OrbMol-v2 proposed. It was relaxed in ωB97X-D3(BJ), in PySCF.", "cross_section": "The binary-encounter-Bethe (BEB) model of Kim and Rudd (Phys. Rev. A 50, 3954), a formula with no fitted constant, on the binding and kinetic energies of Hartree–Fock orbitals from PySCF 2.15.1. Those are in def2-TZVP. The level with the largest share (96%) of the orbital that ωB97X-D3(BJ)'s ion lacks is moved to ωB97M-V's vertical ionisation energy, as is any that lies above that, and the others keep Hartree–Fock's energies, which are often too deep. The rates depend strongly on those levels, so they're rougher than the peak. It's the total over all the ions that a collision gives, but leaves out excitation followed by autoionisation. Orbitals of like energies are listed together. Atoms beyond Ne have that basis uncontracted, and SBKJC core potentials, after Huo and Kim (Chem. Phys. Lett. 319, 576). Ionisation from those cores is left out.", "on_G₀W₀'s_levels": "The same sum, on ωB97X-D3(BJ)'s orbitals in that basis, with their binding energies from PySCF's G₀W₀ (density-fitted, by analytic continuation), and with no level moved. Each estimates a band of the photoelectron spectrum, without spin–orbit coupling, though beyond about 20 eV a real band often breaks up into satellites. Levels that DFT puts deeper than 40 eV only keep DFT's energies, and are marked so. A level's make-up is Löwdin's, in the free atoms' orbitals.", "dipole_and_polarisability": "ωB97M-V without its VV10 term, in PySCF, with all electrons in x2c-TZVPPall and diffuse functions. The polarisability is the electronic part alone, from the dipole in small static fields."}, "checks_against_measurements": ["On 13 measured peak cross sections of main-group molecules (etchants, CO2 and halides of Si, Ga, Ge and Sn), BEB on Hartree–Fock's levels is off by a mean of 1.54 Å² (20.6%), and it misses the limits that were set beforehand (20% in values, 50% in their differences, and 85% of those with the right sign). Its mean signed error is -9.8%, and its largest is 3.71 Å². Its differences between related molecules are 38% off, and 10 of the 11 that are clearly not zero have the right sign. On those 13, BEB on G₀W₀'s levels is off by 22.7%, and misses the limits too. On 7 more (alcohols, oxides of nitrogen and C2H2), which are too few to judge, the two are off by 12.5% and 20.6%, or 16.1% and 19.5% with a rough value for SiMe4.", "The rates, and the cross sections away from the peak, aren't checked.", "On 240 measured photoelectron bands up to 20 eV, of 50 small closed-shell molecules with no metal (matched in order), G₀W₀ is off by a mean of 0.24 eV (1.6%) and at most 1.0 eV, which passes the limit of 3% that was set beforehand. On 58 measured first bands of closed shells, many with heavy atoms, G₀W₀ is off by a mean of 0.15 eV (1.3%) and at most 0.5 eV, which passes the limit of 3% that was set beforehand. Radicals' aren't checked.", "On 16 measured polarisabilities (of hydrides, halides, three metallocenes and OsO4), ωB97M-V is off by a mean of 0.31 Å³ (3.6%), which passes the limit of 6% that was set beforehand, as do its trends. It had no case like this one, so this counts as unchecked."], "vertical_ionisation_energy_eV": {"ωB97M-V": 6.81, "PBE0-D3(BJ)": 6.88, "r²SCAN-D4": 6.92, "B2GP-PLYP-D3(BJ)": 6.85, "CCSD(T)": 6.89}, "Hartree–Fock_orbitals_[binding_eV,kinetic_eV,electrons]": [[6.9, 16.0, 4, "moved to the ionisation energy"], [7.2, 17.5, 2], [20.2, 11.5, 2]], "BEB_cross_section_Å²": {"8 eV": 1.54, "10 eV": 4.27, "12 eV": 6.45, "15 eV": 8.78, "20 eV": 11.0, "30 eV": 12.8, "50 eV": 12.8, "70 eV": 11.7, "100 eV": 10.2, "200 eV": 6.89, "500 eV": 3.6, "1000 eV": 2.07}, "its_peak": {"eV": 38, "Å²": 13.1}, "BEB_rate_coefficient_for_Maxwellian_electrons_m³_per_s": {"kT = 2 eV": {"value": 4.2e-15, "with_the_methods'_highest_and_lowest_ionisation_energies": [3.9e-15, 4.2e-15]}, "kT = 3 eV": {"value": 1.7e-14, "with_the_methods'_highest_and_lowest_ionisation_energies": [1.6e-14, 1.7e-14]}, "kT = 5 eV": {"value": 5.9e-14, "with_the_methods'_highest_and_lowest_ionisation_energies": [5.7e-14, 5.9e-14]}, "kT = 10 eV": {"value": 1.7e-13, "with_the_methods'_highest_and_lowest_ionisation_energies": [1.6e-13, 1.7e-13]}}, "on_G₀W₀'s_levels": {"G₀W₀_levels_[binding_eV,kinetic_eV,electrons,make-up]": [[6.6, 16.6, 4, "93% S 3p"], [6.9, 18.2, 2, "79% S 3p"], [16.6, 11.7, 2, "94% S 3s"]], "BEB_cross_section_Å²": {"8 eV": 1.98, "10 eV": 4.82, "12 eV": 7.06, "15 eV": 9.42, "20 eV": 11.8, "30 eV": 13.8, "50 eV": 13.6, "70 eV": 12.5, "100 eV": 10.8, "200 eV": 7.32, "500 eV": 3.81, "1000 eV": 2.2}, "its_peak": {"eV": 38, "Å²": 14.0}, "BEB_rate_coefficient_for_Maxwellian_electrons_m³_per_s": {"kT = 2 eV": 4.8e-15, "kT = 3 eV": 1.9e-14, "kT = 5 eV": 6.4e-14, "kT = 10 eV": 1.8e-13}, "agreement": "Its first level, at 6.61 eV, is 3% below ωB97M-V's vertical ionisation energy without its spin–orbit shift. Its peak is 7% above that on Hartree–Fock's levels, and its rate at kT = 3 eV is 12% above theirs."}, "in_ωB97M-V": {"dipole_moment_D": 11.17, "mean_polarisability_Å³": 12.3}, "atoms_in_ωB97X-D3(BJ)_Å": "Ca 0.000 0.000 0.000; S -1.796 0.599 1.279", "run_times": ["ωB97X-D3(BJ) relaxations of a neutral species, with its vibrations, and its single points in four functionals and with spin–orbit coupling, and its ions at that structure, its Hartree–Fock orbitals and its dipole in small fields, in PySCF (2 atoms): 43 s on 4 vCPUs (AMD EPYC).", "ωB97X-D3(BJ) single points of a neutral and its cation, with the neutral's Hartree–Fock orbitals and G0W0 levels, in PySCF (2 atoms): 13 s on 4 vCPUs (AMD EPYC)."]}